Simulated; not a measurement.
{"material": "amorphous C₉₀H₁₀ at 2.588 g/cm³", "nominal_atomic_percent": {"C": 90.0, "H": 10.0}, "how_its_cells_were_made": "Learned potentials (NEPs) cooled 6 melts of about 108 atoms (starting temperature 4000 K) at 35 to 560 K/ps, at the stated density. Of several coolings of each, the amorphous one of lowest energy was annealed by the learned potential PET-MAD. The amorphous ones were 4 from NEP89. VASP, in r²SCAN+rVV10 without spin, then relaxed each glass's atoms at 0 K. Springs hindered gas molecules from forming while it was hot. The density is an input. So fast a quench leaves far more dangling bonds than a real film has, and the composition may really crystallise or unmix.", "cells": 4, "density": {"method": "It's an input.", "g_per_cm3": 2.59}, "pressure": {"method": "The static pressure at that density, in r²SCAN+rVV10 by our DFT code.", "known_error": "It was within 1.5 GPa of VASP's in 19 films. It depends on the quench, and isn't a prediction of a deposited film's stress.", "gpa": 8.9}, "thermal_conductivity": {"method": "Calculated by the harmonic theory of Allen and Feldman, in r²SCAN+rVV10 without spin, by our plane-wave PAW DFT code. That relaxed each cell's atoms again at its volume, to 0.003 eV/Å, and found its force constants by perturbation theory, at 500 eV and the k-point (¼, ¼, ¼). They were interpolated to 4×4×4 wavevectors. The long-ranged forces of the Born charges are left out in every cell, where the filled and empty levels at that k-point, which may be a defect's, lie within 0.5 eV, and the levels there are smeared by 0.05 eV. A mode's diffusivity sums its couplings to the others by the heat flux, and we gave that sum's delta function a Gaussian's standard deviation of 2.7 to 2.8 meV, which is four spacings of the lower half of the modes. The modes have Bose–Einstein statistics, and the structure is frozen at every temperature. Anharmonicity, the long free paths of sound waves, any electrons' heat and a film's interfaces are left out.", "known_error": "It failed its check, and can read far too low. For 17 films of silicon nitride, silicon and carbon at room temperature, it gave a median 0.7 of the measured value, and 0.4 to 1.0 for eight in ten. It told them apart no better than one constant does. Hydrogenated silicon came out at a third of the measured value, and a bulk diamond-like carbon at under a tenth. Three carbon films read 0.8 to 1.5 at room temperature, and 0.4 to 0.9 at 100 K.", "numerical_tests": "In tests on ten networks' cells, more k-points moved the value at 300 K by 1% or less, and the Born charges' forces by up to 3%. Twice the atoms raised silicon's by 11%. VASP's force constants, with our own sum, agreed within about 1% in one cell.", "cautions": ["Some of these results are doubtful; see the notes after them."], "at_300_k_w_per_m_k": 1.88, "its_standard_error_over_the_cells": 0.05, "by_cell_at_300_k_w_per_m_k": {"1": 1.75, "2": 2.01, "3": 1.86, "4": 1.92}, "thermal_diffusivity_at_300_k_mm2_per_s": 0.984, "by_temperature_w_per_m_k": {"100 K": 0.437, "150 K": 0.821, "200 K": 1.21, "250 K": 1.57, "300 K": 1.88, "400 K": 2.36, "500 K": 2.68, "600 K": 2.9}, "notes_on_the_results": {"cautions": ["In cell 4, halving or doubling the Gaussian changes the value at 300 K by 12%.", "In every cell, halving or doubling the Gaussian changes the value at 100 K by 25 to 37%."]}}, "minimum_thermal_conductivity": {"method": "Cahill and Pohl's formula, for comparison, with the speeds of sound from Voigt's averages of VASP's r²SCAN+rVV10 elastic constants. For those a learned potential proposed how the ions follow a strain.", "known_error": "For 17 films, the value at 300 K was a median 0.75 of the measured one, and 0.55 to 1.5 for eight in ten. It told them apart no better than one constant does.", "longitudinal_and_transverse_speeds_km_per_s": [13.3, 7.77], "at_300_k_w_per_m_k": 1.9, "at_high_temperature_w_per_m_k": 4.4}, "thermodynamics": {"method": "Our harmonic sums over the same r²SCAN+rVV10 modes of our DFT code, at constant volume.", "known_error": "They weren't checked against measurements. They leave out anharmonicity, expansion, the glass transition and the configurational entropy.", "heat_capacity_j_per_g_k": {"100 K": 0.0975, "150 K": 0.232, "200 K": 0.395, "250 K": 0.568, "300 K": 0.74, "400 K": 1.05, "500 K": 1.3, "600 K": 1.49}, "vibrational_entropy_at_300_k_j_per_k_and_mole_of_atoms": 4.53, "zero_point_energy_mev_per_atom": 184.0}, "vibrations": {"method": "Our sums over the same harmonic r²SCAN+rVV10 modes and Allen–Feldman diffusivities of our DFT code, with the cells pooled. A participation ratio is 1 where all atoms share a mode's energy equally.", "known_error": "They weren't checked against measurements. In four cells of various glasses, VASP's wavenumbers agreed within about 5 cm⁻¹ (root mean square). So small a cell describes the lowest band poorly, and overstates a localised mode's participation ratio.", "columns": ["per cent of the modes", "their mean diffusivity in mm²/s", "per cent of the conductivity at 300 K", "their mean participation ratio at Γ"], "by_wavenumber_per_cm": {"0 to 200": [1.9, 2.629, 15.3, 0.44], "200 to 400": [9.0, 1.252, 29.7, 0.43], "400 to 600": [14.0, 0.956, 26.6, 0.47], "600 to 800": [17.1, 0.781, 18.0, 0.49], "800 to 1000": [13.2, 0.656, 7.2, 0.39], "1000 to 1200": [12.9, 0.403, 2.5, 0.33], "1200 to 1400": [15.4, 0.172, 0.7, 0.26], "1400 to 1600": [9.9, 0.064, 0.1, 0.13], "1600 to 1800": [3.1, 0.016, 0.0, 0.05], "1800 to 2000": [0.2, 0.0, 0.0, 0.02], "2600 to 2800": [0.1, 0.0, 0.0, 0.01], "2800 to 3000": [0.4, 0.0, 0.0, 0.01], "3000 to 3200": [2.2, 0.001, 0.0, 0.01], "3200 to 3400": [0.8, 0.0, 0.0, 0.01]}}, "notes_on_the_results": {"remarks": ["2 of the 6 melts ended with crystallites or stacked layers, and are left out."]}, "run_times": ["r²SCAN+rVV10 relaxation, perturbation theory and Allen–Feldman sums in our DFT code, 4 runs (105 to 111 atoms): 224 to 375 s each on 16 vCPUs (AMD EPYC)."]}